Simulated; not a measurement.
{"formula": "Sr3Sn13", "space_group": "Amm2", "property": "relaxed structure and formation energy", "method": {"name": "r²SCAN", "program": "dft", "known_error": "On alloys and other crystals with few anions or none in our tests, it missed measured formation enthalpies by 0.05 eV per atom and volumes by 1.5% on average. Its competing phases and elements may have used any of our builds. Put on one zero, their energies agreed within 0.13 meV per atom in nine of ten, but about one magnetic run in fifty ended in another state."}, "notes": ["The values with spin–orbit coupling rest on a further run, with no atom moved. All the others leave it out.", "The hull is built from a list of measured and predicted phases of these elements, in the same method. Most of those were relaxed by a learned potential and then loosely by DFT, which in a few left the potential's cell as it was.", "The states at the Fermi level are averaged over about 0.1 eV.", "A label such as Sr1 counts that element's sites, in the structure's order.", "The formation energy is relative to fcc Sr (ferromagnetic in r²SCAN, unlike the real metal; the moments lower that metal by about 8 meV per Sr atom) and grey Sn.", "Our list of phases has no other structure of this formula, so none was compared.", "r²SCAN puts grey tin, the reference for Sn, about 0.1 eV per atom too far below white tin, the metal (against the real difference in Mehl et al., arXiv:2010.07168). So a metal's formation energy can be about 0.1 eV too high for each Sn atom, as our fit to measured intermetallics also finds, with a wide scatter. That changes its energy above the hull only where elemental Sn is a competing phase."], "values": {"formation_energy_eV_per_atom": -0.224, "energy_above_hull_meV_per_atom": 116, "cohesive_energy_eV_per_atom": 3.21, "band_gap_eV": 0.0, "states_at_fermi_level_per_eV_per_atom": 0.44, "unenhanced_sommerfeld_coefficient_mJ_per_K2_per_mol_of_atoms": 1.04, "density_g_per_cm3": 6.33, "volume_Å3_per_atom": 29.59, "magnetic_order": "none", "formation_energy_with_spin_orbit_eV_per_atom": -0.223, "band_gap_with_spin_orbit_eV": 0.0, "states_at_fermi_level_with_spin_orbit_per_eV_per_atom": 0.45, "dimensions_of_bonding": 3, "is_polar": true, "nearest_neighbours_Å": {"Sn–Sn": 2.98, "Sr–Sn": 3.46}, "neighbours": {"Sr1": "12 Sn at 3.48 to 3.68 Å [anticuboctahedron]", "Sr2": "12 Sn at 3.46 to 3.73 Å [1 more Sn at 4.07 Å]", "Sn1": "6 Sn (2 at 2.98 and 4 at 3.39 Å, the nearest two 61° apart) and 4 Sr (2 at 3.46 and 2 at 3.48 Å)", "Sn2": "8 Sn (2 at 3.11, 4 at 3.33 and 2 at 3.66 Å)", "Sn3": "8 Sn (2 at 3.11, 4 at 3.27 and 2 at 3.66 Å) and 2 Sr at 3.73 Å", "Sn4": "6 Sn (2 at 3.10, 2 at 3.16 and 2 at 3.37 Å) and 3 Sr (2 at 3.48 and 1 at 3.60 Å)", "Sn5": "6 Sn at 2.98 to 3.37 Å and 4 Sr (2 at 3.46 and 2 at 3.52 Å)", "Sn6": "5 Sn (3 at 3.11 and 2 at 3.16 Å) and 2 Sr at 3.59 Å", "Sn7": "6 Sn at 3.08 to 3.39 Å and 3 Sr (1 at 3.51, 1 at 3.55 and 1 at 3.68 Å)"}, "lowest_mixture_of_other_formulas": [{"formula": "SrSn2", "space_group": "P6_3mc", "share_of_atoms": 0.562, "formation_energy_eV_per_atom": -0.604, "structure_is_by_analogy": true}, {"formula": "Sn", "share_of_atoms": 0.438}], "energy_above_that_mixture_meV_per_atom": 116}, "structure": {"cell": {"a": 11.2, "b": 6.924, "c": 12.212}, "sites": [["Sr", "2a", 0, 0, 0], ["Sr", "4c", 0.2299, 0, 0.3401], ["Sn", "2a", 0, 0, 0.529], ["Sn", "2b", 0.5, 0, 0.1169], ["Sn", "2b", 0.5, 0, 0.5186], ["Sn", "4c", 0.2548, 0, 0.8209], ["Sn", "4d", 0, 0.2172, 0.7396], ["Sn", "4e", 0.5, 0.2244, 0.8175], ["Sn", "8f", 0.2582, 0.2227, 0.6004]], "relaxed_in": "r²SCAN", "before_relaxation": {"source": "a calculated one from the Alexandria database", "space_group": "Amm2", "cell": {"a": 11.359, "b": 6.938, "c": 11.936}, "sites": [["Sr", "2a", 0, 0, 0], ["Sr", "4c", 0.2367, 0, 0.3325], ["Sn", "2a", 0, 0, 0.5194], ["Sn", "2b", 0.5, 0, 0.0919], ["Sn", "2b", 0.5, 0, 0.5275], ["Sn", "4c", 0.2523, 0, 0.8236], ["Sn", "4d", 0, 0.2192, 0.739], ["Sn", "4e", 0.5, 0.2213, 0.8033], ["Sn", "8f", 0.2569, 0.2288, 0.5911]]}}, "notes_on_the_results": {"notes": ["DFT reaches this structure both by itself and after a learned potential has taken the relaxation's first steps. No distortion of lower symmetry was looked for, except any that an order of spins or orbitals brings, so the crystal may be unstable against one.", "The relaxed crystal is itself among the listed phases, one from Alexandria.", "No moments survive from a start with parallel spins."]}, "run_times": {"relaxation_and_ground_state": ["The learned potential PET-MAD, first guess at the structure, which DFT may not use (16 atoms): 13 s on 4 vCPUs (Intel Xeon).", "r²SCAN single point, 3 runs (16 atoms): from 30 s (90 k-points, light settings) to 52 s (24 k-points, spin-polarised) on 4 vCPUs, summing to 2.1 min.", "r²SCAN single point, 2 runs (16 atoms): 14 s (90 k-points, spin-polarised, light settings) and 18 s (180 k-points) on 16 vCPUs (AMD EPYC).", "r²SCAN relaxation, 4 runs (16 atoms): from 14 s (32 k-points, 5 steps) to 52 s (180 k-points, 4 steps) on 16 vCPUs, summing to 2.4 min.", "r²SCAN single point with band energies (16 atoms, 108 k-points, bands at 106 k-points): 29 s on 16 vCPUs (AMD EPYC).", "r²SCAN single point with density of states (16 atoms, 75 k-points, 600-point k-mesh for the density of states): 36 s on 16 vCPUs (AMD EPYC).", "r²SCAN+SOC single point with density of states (16 atoms, 75 k-points, 600-point k-mesh for the density of states): 96 s on 16 vCPUs (AMD EPYC).", "Together these used 98 vCPU-minutes."]}}